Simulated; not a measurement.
{"formula": "Au5Ga2Ge2", "space_group": "C2/m", "property": "orbital make-up of the electronic states", "method": {"name": "r²SCAN, with Löwdin's projections of the states", "program": "our DFT code", "known_error": "In our tests on 61 crystals, our DFT code and VASP agreed within 0.05 eV on a centre and 1 point on a share nine times in ten, but another choice of orbitals often changes a share by 10 to 60% of itself, and typically moves a centre by 0.1 eV, or by 0.3 for an early metal's d and 0.7 for a metal's p."}, "notes": ["Our DFT code projects the states on free atoms' orbitals, made orthogonal by Löwdin's method, and our own script averages over energy, so counts and shares are approximate.", "A shell's centre is the mean energy of the middle 80% of its filled states, over all its element's atoms, and its marks are the means around their 10% and 90% points. Its count includes its share of the bonds, so a formally empty shell has one too.", "Energies are from the Fermi level, and states are counted down to −12 eV, or −17 for Ga 4s, Ga 4p, Ge 4s and Ge 4p. A shell may have gaps between its marks, so its centre is a mean and needn't be a level. Weight in a distant band can pull a mark far out, and the centre too.", "Densities of states are of both spins, and are converged to about 5%, except beside narrow peaks and in dips. Those at the Fermi level are averaged over about 0.1 eV, so beside a steep edge they take in its tail.", "The rest of the states lies in shells that aren't named, such as most elements' outer s, or in no orbital, as between the atoms. Most metals' empty p shells aren't projected on, so their neighbours' counts and shares take in part of that weight.", "These states are calculated without spin–orbit coupling, which would split Au 5d."], "values": {"filled_shells": {"Au 5d": {"electrons_per_atom": 9.6, "centre_eV": -5.12, "lower_mark_eV": -6.7, "upper_mark_eV": -3.5}, "Ga 4s": {"electrons_per_atom": 1.4, "centre_eV": -6.38, "lower_mark_eV": -9.5, "upper_mark_eV": -1.1}, "Ga 4p": {"electrons_per_atom": 2.1, "centre_eV": -4.22, "lower_mark_eV": -8.2, "upper_mark_eV": -0.6}, "Ge 4s": {"electrons_per_atom": 1.7, "centre_eV": -8.46, "lower_mark_eV": -10.8, "upper_mark_eV": -1.9}, "Ge 4p": {"electrons_per_atom": 2.7, "centre_eV": -3.72, "lower_mark_eV": -7.1, "upper_mark_eV": -0.6}}, "states_at_the_fermi_level_per_eV_per_atom": 0.37, "mean_states_per_eV_per_atom_in_ranges_from_the_fermi_level": {"−1.5 to 0 eV": 0.33, "−0.3 to 0 eV": 0.34, "0 to 0.3 eV": 0.35, "0 to 1.5 eV": 0.35}, "shares_at_the_fermi_level_percent": {"Ge 4p": 30, "Ga 4p": 23, "Au 5d": 17, "Ga 4s": 8, "Ge 4s": 6, "the rest": 15}, "states_at_the_fermi_level_per_eV_per_atom_of_its_element": {"Au 5d": 0.11, "Ga 4s": 0.13, "Ga 4p": 0.38, "Ge 4s": 0.1, "Ge 4p": 0.49}}, "structure": {"cell": {"a": 12.935, "b": 3.815, "c": 8.598, "beta": 123.36}, "sites": [["Au", "2a", 0, 0, 0], ["Au", "4i", 0.1017, 0, 0.7822], ["Au", "4i", 0.3905, 0, 0.691], ["Ga", "4i", 0.3383, 0, 0.9619], ["Ge", "4i", 0.1477, 0, 0.5311]], "relaxed_in": "r²SCAN", "starting_structure": "a calculated one from the Alexandria database"}, "ground_state": {"method": "r²SCAN", "program": "our DFT code", "energy_above_hull_meV_per_atom": 85, "magnetic_order": "none"}, "notes_on_the_results": {"notes": ["Within 1.5 eV of the Fermi level the density of states, per eV and atom and averaged over about 0.1 eV, is highest (0.41) at +1.15 eV. Within 1.5 eV of the Fermi level it is lowest (0.29) at +0.85 eV."]}, "run_times": {"this_property": ["Our DFT code, r²SCAN single point with density of states (9 atoms, 10×10×10 k-mesh, 19×19×19 k-mesh for the density of states): 3.4 min on 16 vCPUs (Intel Xeon)."]}}